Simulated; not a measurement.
{"formula": "Cu2VO3(AsO4)", "space_group": "Cm", "property": "Bader charges", "method": {"name": "r²SCAN+U (U = 3 eV on Cu and 1 eV on V), with Bader's analysis of the density", "program": "our DFT code", "known_error": "In our tests on over 100 crystals, our DFT code's and VASP's mean charges of an element differed by 0.01 e in the median, and by about 0.3 e at most, in perchlorates, where our DFT code's match a calculation with all the electrons."}, "notes": ["Sites are numbered by element in the order of the structure's list, and are given only where an element's atoms differ by 0.05 e or more.", "A Bader charge is not an oxidation state: in a salt it's usually smaller, and in an alloy it also counts how the atoms share the space.", "Our own script averages the atoms' charges, and gives any maximum of the density on a bond between two like atoms of a non-metal or metalloid to those atoms.", "The remaining notes are on the crystal's structure and ground state.", "In our tests on ten oxides and oxychlorides of divalent Cu, the gap in r²SCAN with a U missed measured ones by 0.4 eV on average, and was from 1.0 too narrow to 0.4 too wide.", "r²SCAN+U can choose the wrong magnetic order, or give one to a crystal that really has none."], "caution": "The crystal's structure or ground state is in some doubt; see the notes after the results.", "values": {"mean_charges_e": {"Cu": 1.33, "V": 2.33, "As": 2.85, "O": -1.12}, "charges_of_unlike_sites_e": {"O1": -1.1, "O2": -1.19, "O3": -1.19, "O4": -1.2, "O5": -0.98}, "mean_basin_volumes_Å3": {"Cu": 10.2, "V": 7.3, "As": 7.4, "O": 14.5}}, "structure": {"cell": {"a": 7.121, "b": 8.221, "c": 4.983, "beta": 110.54}, "sites": [["Cu", "4b", 0, 0.1851, 0], ["V", "2a", 0.3318, 0, 0.5382], ["As", "2a", 0.7569, 0, 0.356], ["O", "2a", 0.111, 0, 0.235], ["O", "2a", 0.5281, 0, 0.3986], ["O", "2a", 0.9323, 0, 0.6864], ["O", "4b", 0.2532, 0.3294, 0.1638], ["O", "4b", 0.3452, 0.1638, 0.7361]], "relaxed_in": "r²SCAN+U (U = 3 eV on Cu and 1 eV on V)", "starting_structure": "a calculated one from the Open Quantum Materials Database"}, "ground_state": {"method": "r²SCAN+U", "program": "our DFT code", "energy_above_hull_meV_per_atom": 9, "magnetic_order": "antiferromagnetic"}, "notes_on_the_results": {"notes": ["The remaining notes are on the crystal's structure and ground state.", "The crystal's relaxation moved far from the starting structure."]}, "run_times": {"this_property": ["Our DFT code, r²SCAN+U single point with Bader charges (22 atoms, 144 k-points, spin-polarised): 69 s on 16 vCPUs (AMD EPYC)."]}}